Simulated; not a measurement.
{"formula": "Na8Sb2Se", "space_group": "Immm", "property": "band gap", "method": {"name": "HSE06, without phonons or spin–orbit coupling, but for the values that name the coupling", "program": "dft", "known_error": "In our tests on 27 semiconductors to which it gave under 1 eV, HSE06 missed the measured gap by 0.2 eV on average."}, "notes": ["The change that spin–orbit coupling makes to the gap is from HSE06 made self-consistent with it.", "In our tests on 16 gaps under 4 eV, HSE06 with the coupling was 0.2 eV narrower than measured on average, and it can be 1 eV narrower in an ionic crystal.", "Coordinates of k are in the reciprocal axes of the conventional cell."], "values": {"band_gap_eV": 0.92, "gap_type": "indirect", "valence_top_at": "zone-boundary point k = (0, 0, 1)", "conduction_bottom_at": "Γ", "least_direct_gap_eV": 0.98, "least_direct_gap_at": "Γ", "band_gap_with_spin_orbit_eV": 0.86, "gap_type_with_spin_orbit": "indirect, but nearly direct", "least_direct_gap_with_spin_orbit_eV": 0.87}, "structure": {"cell": {"a": 5.249, "b": 6.93, "c": 15.88}, "sites": [["Na", "4g", 0, 0.2607, 0], ["Na", "4i", 0, 0, 0.1982], ["Na", "8l", 0, 0.2434, 0.3582], ["Sb", "4j", 0.5, 0, 0.3251], ["Se", "2b", 0, 0.5, 0.5]], "relaxed_in": "r²SCAN+rVV10", "starting_structure": "a calculated one from the Alexandria database"}, "ground_state": {"method": "r²SCAN+rVV10", "program": "dft", "energy_above_hull_meV_per_atom": 29, "band_gap_eV": 0.82, "band_gap_with_spin_orbit_eV": 0.78, "magnetic_order": "none"}, "run_times": {"this_property": ["HSE06 single point with band energies (11 atoms, 48 k-points, bands at 2 k-points): 21 s on 16 vCPUs (Intel Xeon).", "HSE06 single point (11 atoms, 16 k-points): 13 s on 16 vCPUs (Intel Xeon).", "HSE06+SOC single point (11 atoms, 16 k-points): 55 s on 16 vCPUs (Intel Xeon).", "Together these used 24 vCPU-minutes."]}}